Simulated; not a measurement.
{"formula": "Co2NiPt8", "space_group": "C2/m", "property": "relaxed structure and formation energy", "method": {"name": "r²SCAN", "program": "our DFT code", "known_error": "On magnetic metals in our tests, it missed measured formation enthalpies by 0.08 eV per atom and volumes by 2% on average. Its competing phases and elements may have used any of our builds. Put on one zero, their energies agreed within 0.13 meV per atom in nine of ten, but about one magnetic run in fifty ended in another state."}, "notes": ["A learned potential took the relaxation's first steps, and DFT finished it. No distortion of lower symmetry was looked for, except any that an order of spins or orbitals brings, so the crystal may be unstable against one.", "The values with spin–orbit coupling rest on a further run, with no atom moved and the spins started along c. All the others leave it out. In our tests on six compounds, our DFT code and VASP differed by 0.01 eV per atom on average in the coupling's effect on the formation energy.", "The hull is built from a list of measured and predicted phases of these elements, in the same method. Most of those were relaxed by a learned potential and then loosely by DFT, which in a few left the potential's cell as it was.", "In our tests the cohesive energies of 22 transition metals missed by 0.4 eV per atom on average, and a compound carries its elements' errors in proportion.", "The states at the Fermi level are averaged over about 0.1 eV.", "A label such as Pt1 counts that element's sites, in the structure's order.", "The formation energy is relative to ferromagnetic fcc Co (lower in r²SCAN than its usual form), ferromagnetic fcc Ni and fcc Pt.", "Our list of phases has no other structure of this formula, so none was compared.", "r²SCAN puts the magnetic metals Cr, Fe and Co too low in energy beside many of their compounds, so one that has been made can seem unstable, most of all where that element is among its competing phases. In our tests, the formation energies of CoSb, Co₂P, Zr₂Co, HfCo₂, FeGe, FeSi and Cr₃Si lay about 0.1 to 0.2 eV per atom above measured ones, but those of Pt's alloys with Cr or Fe (CrPt₃, FePt, FePt₃ and Fe₃Pt) lay about as far below.", "r²SCAN can give a metal moments that are too large, or that the real one lacks, and can choose the wrong order."], "values": {"formation_energy_eV_per_atom": -0.098, "energy_above_hull_meV_per_atom": 31, "cohesive_energy_eV_per_atom": 5.51, "band_gap_eV": 0.0, "states_at_fermi_level_per_eV_per_atom": 0.9, "unenhanced_sommerfeld_coefficient_mJ_per_K2_per_mol_of_atoms": 2.13, "density_g_per_cm3": 18.32, "volume_Å3_per_atom": 14.32, "magnetic_order": "ferromagnetic", "kind_of_order_is_decided_in_this_method": true, "net_moment_μB_per_formula_unit": 7.5, "formation_energy_with_spin_orbit_eV_per_atom": -0.086, "band_gap_with_spin_orbit_eV": 0.0, "states_at_fermi_level_with_spin_orbit_per_eV_per_atom": 0.92, "dimensions_of_bonding": 3, "is_polar": false, "nearest_neighbours_Å": {"Co–Pt": 2.63, "Pt–Pt": 2.67, "Ni–Pt": 2.68}, "neighbours": {"Co": "10 Pt at 2.63 to 2.77 Å and 2 Co at 2.70 Å [cuboctahedron]", "Ni": "12 Pt at 2.68 to 2.78 Å [cuboctahedron]", "Pt1": "3 Co (1 at 2.63 and 2 at 2.69 Å), 8 Pt at 2.67 to 2.87 Å and 1 Ni at 2.73 Å [cuboctahedron]", "Pt2": "1 Ni at 2.68 Å, 3 Co (1 at 2.70 and 2 at 2.77 Å) and 8 Pt (4 at 2.71, 3 at 2.74 and 1 at 2.75 Å) [cuboctahedron]", "Pt3": "3 Co (1 at 2.64 and 2 at 2.68 Å), 7 Pt at 2.67 to 2.78 Å and 2 Ni at 2.78 Å [cuboctahedron]", "Pt4": "9 Pt at 2.71 to 2.79 Å, 2 Ni at 2.72 Å and 1 Co at 2.72 Å [cuboctahedron]"}, "shortest_distances_of_other_pairs_Å": {"Co–Ni": 3.86, "Ni–Ni": 3.86}, "lowest_mixture_of_other_formulas": [{"formula": "Co2Pt7", "space_group": "Fmmm", "share_of_atoms": 0.545, "formation_energy_eV_per_atom": -0.123, "structure_is_by_analogy": true}, {"formula": "CoNi2Pt6", "space_group": "Fmmm", "share_of_atoms": 0.409, "formation_energy_eV_per_atom": -0.136, "structure_is_by_analogy": true}, {"formula": "CoPt2", "space_group": "I4/mmm", "share_of_atoms": 0.045, "formation_energy_eV_per_atom": -0.152, "structure_is_from": "Alexandria"}], "energy_above_that_mixture_meV_per_atom": 31}, "structure": {"cell": {"a": 13.892, "b": 3.861, "c": 6.082, "beta": 105.04}, "sites": [["Co", "4i", 0.2722, 0, 0.3654], ["Ni", "2a", 0, 0, 0], ["Pt", "4i", 0.0962, 0, 0.4535], ["Pt", "4i", 0.1803, 0, 0.916], ["Pt", "4i", 0.3593, 0, 0.8063], ["Pt", "4i", 0.4528, 0, 0.2693]], "relaxed_in": "r²SCAN", "before_relaxation": {"source": "a calculated one from the Alexandria database", "space_group": "C2/m", "cell": {"a": 13.986, "b": 3.875, "c": 6.148, "beta": 105.34}, "sites": [["Co", "4i", 0.2716, 0, 0.37], ["Ni", "2a", 0, 0, 0], ["Pt", "4i", 0.0966, 0, 0.4556], ["Pt", "4i", 0.1817, 0, 0.9146], ["Pt", "4i", 0.36, 0, 0.8068], ["Pt", "4i", 0.4529, 0, 0.2681]]}}, "run_times": {"relaxation_and_ground_state": ["The learned potential PET-OMat, first guess at the structure, which DFT may not use (11 atoms): 10 s on 4 vCPUs (AMD EPYC).", "Our DFT code, r²SCAN single point, 2 runs (11 atoms): 20 s (336 k-points, light settings) and 26 s (72 k-points, spin-polarised) on 4 vCPUs (AMD EPYC).", "Our DFT code, r²SCAN single point, 23 runs (spin-polarised): from 20 s (11 atoms, 336 k-points, light settings) to 5.1 min (44 atoms, 96 k-points, light settings) on 16 vCPUs (AMD EPYC), summing to 22 min.", "Our DFT code, r²SCAN relaxation, 3 runs (spin-polarised): from 47 s to 84 s (both of those: 22 atoms, 120 k-points, 5 steps) on 16 vCPUs (AMD EPYC), summing to 3.3 min.", "Our DFT code, r²SCAN single point with band energies (11 atoms, 588 k-points, bands at 404 k-points, spin-polarised): 75 s on 16 vCPUs (AMD EPYC).", "Our DFT code, r²SCAN single point with density of states (11 atoms, 135 k-points, 1,080-point k-mesh for the density of states, spin-polarised): 22 s on 16 vCPUs (AMD EPYC).", "Our DFT code, r²SCAN+SOC single point with density of states (11 atoms, 135 k-points, 1,080-point k-mesh for the density of states): 1.8 min on 16 vCPUs (AMD EPYC).", "Together these used 7.6 vCPU-hours."]}}